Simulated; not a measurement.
{"formula": "MgHgO2", "space_group": "R-3m", "property": "shifts of the vibrations at Γ with pressure", "method": {"name": "harmonic modes at Γ, from force constants by perturbation theory in r²SCAN, in cells with 2% less and more volume, with the shape and atoms relaxed", "program": "The DFT code, with our own scripts for the modes and their slopes", "known_error": "In our tests on 14 insulators without moments, half of 62 measured slopes, all under 10 cm⁻¹ per GPa, were met within 0.4, and nine in ten within 1.1."}, "notes": ["A Grüneisen parameter is −d ln ν/d ln V, and a slope is that times the frequency over the bulk modulus, both at zero pressure and 0 K.", "In our tests, two codes' Grüneisen parameters differed by up to 0.15 for lines above 170 cm⁻¹, and mostly by up to 0.4 for those from 90 to 150, and none under 90 was compared. For a line near 90 cm⁻¹ that pressure softens fast, they were −5.9 and −4.4.", "Polar modes are taken at their transverse frequencies.", "The values leave out spin–orbit coupling.", "The remaining notes are on the crystal's structure and ground state.", "The gap in r²SCAN is typically 20 to 30% too narrow, by our tests.", "With spin–orbit coupling a gap in r²SCAN is usually too narrow, so it needn't be nearer the real one than the gap without."], "caution": "Some of these results are doubtful; see the notes after them.", "values": {"highest_mode_slope_cm-1_per_GPa": 5.8, "highest_mode_gruneisen_parameter": 0.82, "least_gruneisen_parameter_of_modes_from_50_cm-1": -0.1, "modes": [{"frequency_cm-1": 135, "symmetry": "Eu", "allowed_in": "infrared", "gruneisen_parameter": -0.1, "slope_cm-1_per_GPa": -0.1, "kinetic_energy_and_motion": "Mg 47%, O 32%, Hg 21%"}, {"frequency_cm-1": 265, "symmetry": "Eg", "allowed_in": "Raman", "gruneisen_parameter": 1.67, "slope_cm-1_per_GPa": 4.6, "kinetic_energy_and_motion": "O 100%"}, {"frequency_cm-1": 365, "symmetry": "A2u", "allowed_in": "infrared", "gruneisen_parameter": 1.12, "slope_cm-1_per_GPa": 4.2, "kinetic_energy_and_motion": "Mg 90%"}, {"frequency_cm-1": 374, "symmetry": "Eu", "allowed_in": "infrared", "gruneisen_parameter": 2.05, "slope_cm-1_per_GPa": 7.9, "kinetic_energy_and_motion": "O 56%, Mg 44%"}, {"frequency_cm-1": 611, "symmetry": "A2u", "allowed_in": "infrared", "gruneisen_parameter": 0.86, "slope_cm-1_per_GPa": 5.5, "kinetic_energy_and_motion": "O 87%; stretches Hg–O"}, {"frequency_cm-1": 682, "symmetry": "A1g", "allowed_in": "Raman", "gruneisen_parameter": 0.82, "slope_cm-1_per_GPa": 5.8, "kinetic_energy_and_motion": "O 100%; stretches Hg–O"}], "bulk_modulus_GPa": 97, "percent_change_of_axes_for_1_percent_of_volume": {"a": 0.45, "c": 0.11}}, "structure": {"cell": {"a": 3.199, "c": 18.042}, "sites": [["Mg", "3a", 0, 0, 0], ["Hg", "3b", 0, 0, 0.5], ["O", "6c", 0, 0, 0.3905]], "relaxed_in": "r²SCAN", "starting_structure": "a calculated one, made by putting other elements into a structure from the Materials Project or the Crystallography Open Database and relaxing it with the learned potential PET-OMat"}, "ground_state": {"method": "r²SCAN", "program": "dft", "energy_above_hull_meV_per_atom": 0, "magnetic_order": "none"}, "notes_on_the_results": {"notes": ["In its harmonic spectrum, by frozen waves, a mode at Γ or on the zone's boundary is too soft, beside the calculation's noise, to be sure of its frequency or that it's real."]}, "run_times": {"this_property": ["r²SCAN relaxation in a fixed cell, 5 runs (4 atoms, 722 k-points): from 3 s (3 steps) to 6 s (1 step) on 4 vCPUs (AMD EPYC), summing to 26 s.", "r²SCAN DFPT Γ-point phonons with their ground state, 3 runs (4 atoms, 338 k-points): 13 to 14 s each on 4 vCPUs (AMD EPYC), summing to 40 s.", "Together these used 4.4 vCPU-minutes."]}}